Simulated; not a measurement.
{"formula": "MgNiIn4", "space_group": "I4/mcm", "property": "orbital make-up of the electronic states", "method": {"name": "r²SCAN, with Löwdin's projections of the states", "program": "our DFT code", "known_error": "In our tests on 61 crystals, our DFT code and VASP agreed within 0.05 eV on a centre and 1 point on a share nine times in ten, but another choice of orbitals often changes a share by 10 to 60% of itself, and typically moves a centre by 0.1 eV, or by 0.3 for an early metal's d and 0.7 for a metal's p."}, "notes": ["Our DFT code projects the states on free atoms' orbitals, made orthogonal by Löwdin's method, and our own script averages over energy, so counts and shares are approximate.", "A shell's centre is the mean energy of the middle 80% of its filled states, over all its element's atoms, and its marks are the means around their 10% and 90% points. Its count includes its share of the bonds, so a formally empty shell has one too.", "Energies are from the Fermi level, and states are counted down to −12 eV, or −17 for In 5s and In 5p. A shell may have gaps between its marks, so its centre is a mean and needn't be a level. Weight in a distant band can pull a mark far out, and the centre too.", "Densities of states are of both spins, and are converged to about 5%, except beside narrow peaks and in dips. Those at the Fermi level are averaged over about 0.1 eV, so beside a steep edge they take in its tail.", "The rest of the states lies in shells that aren't named, such as most elements' outer s, or in no orbital, as between the atoms. Most metals' empty p shells aren't projected on, so their neighbours' counts and shares take in part of that weight.", "These states are calculated without spin–orbit coupling, which would split In 5p."], "caution": "The crystal's structure or ground state is in some doubt; see the notes after the results.", "structure": {"cell": {"a": 6.787, "c": 11.043}, "sites": [["Mg", "4c", 0, 0, 0], ["Ni", "4a", 0, 0, 0.25], ["In", "16l", 0.1591, 0.6591, 0.142]], "relaxed_in": "r²SCAN", "starting_structure": "a calculated one from the Alexandria database"}, "values": {"filled_shells": {"Ni 3d": {"electrons_per_atom": 8.9, "centre_eV": -1.73, "lower_mark_eV": -2.6, "upper_mark_eV": -0.9}, "In 5s": {"electrons_per_atom": 1.2, "centre_eV": -5.23, "lower_mark_eV": -8.8, "upper_mark_eV": -1.4}, "In 5p": {"electrons_per_atom": 2.2, "centre_eV": -3.26, "lower_mark_eV": -7.6, "upper_mark_eV": -0.5}}, "states_at_the_fermi_level_per_eV_per_atom": 0.39, "mean_states_per_eV_per_atom_in_ranges_from_the_fermi_level": {"−1.5 to 0 eV": 0.63, "−0.3 to 0 eV": 0.46, "0 to 0.3 eV": 0.35, "0 to 1.5 eV": 0.31}, "shares_at_the_fermi_level_percent": {"In 5p": 59, "Ni 3d": 17, "In 5s": 16, "the rest": 9}, "states_at_the_fermi_level_per_eV_per_atom_of_its_element": {"Ni 3d": 0.39, "In 5s": 0.092, "In 5p": 0.35}}, "ground_state": {"method": "r²SCAN", "program": "our DFT code", "energy_above_hull_meV_per_atom": 34, "magnetic_order": "none"}, "notes_on_the_results": {"notes": ["Within 1.5 eV of the Fermi level the density of states, per eV and atom and averaged over about 0.1 eV, is highest (1.05) at the lower end of that range. Within 1.5 eV of the Fermi level it is lowest (0.19) at +0.65 eV.", "The remaining notes are on the crystal's structure and ground state.", "Learned potentials relaxed some other structures of this formula and put them higher, and DFT didn't calculate them, so one may still be lower."]}, "run_times": {"this_property": ["Our DFT code, r²SCAN single point with density of states (12 atoms, 7×7×7 k-mesh, 12×12×12 k-mesh for the density of states): 26 s on 16 vCPUs (AMD EPYC)."]}}